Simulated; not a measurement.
{"formula": "K2PdP2", "space_group": "Cmcm", "property": "relaxed structure and formation energy", "method": {"name": "r²SCAN+rVV10", "program": "dft", "known_error": "On compounds with a large volume per atom in our tests, it missed measured formation enthalpies by 0.06 eV per atom and volumes by 1.7% on average. Its competing phases and elements may have used any of our builds. Put on one zero, their energies agreed within 0.13 meV per atom in nine of ten, but about one magnetic run in fifty ended in another state."}, "notes": ["A learned potential took the relaxation's first steps, and DFT finished it. No distortion of lower symmetry was looked for, except any that an order of spins or orbitals brings, so the crystal may be unstable against one.", "The hull is built from a list of measured and predicted phases of these elements, in the same method. Most of those were relaxed by a learned potential and then loosely by DFT, which in a few left the potential's cell as it was.", "In our tests the cohesive energies of 22 transition metals missed by 0.4 eV per atom on average, and a compound carries its elements' errors in proportion.", "A label such as K1 counts that element's sites, in the structure's order.", "The formation energy is relative to bcc K, fcc Pd (ferromagnetic in r²SCAN+rVV10, unlike the real metal; the moments lower that metal by about 10 meV per Pd atom) and black P (measured enthalpies usually start from red P or else from white P, which lies higher).", "Our list of phases has no other structure of this formula, so none was compared."], "caution": "Some of these results are doubtful; see the notes after them.", "values": {"formation_energy_eV_per_atom": -0.623, "energy_above_hull_meV_per_atom": 0, "cohesive_energy_eV_per_atom": 3.3, "band_gap_eV": 1.09, "gap_is_direct": false, "least_direct_gap_eV": 1.16, "density_g_per_cm3": 3.19, "volume_Å3_per_atom": 25.7, "magnetic_order": "none", "dimensions_of_bonding": 3, "is_polar": false, "nearest_neighbours_Å": {"P–P": 2.17, "Pd–P": 2.41, "K–P": 3.23}, "neighbours": {"K1": "6 P (2 at 3.23 and 4 at 3.40 Å) and 2 Pd at 3.28 Å", "K2": "6 P (2 at 3.39 and 4 at 3.60 Å)", "Pd": "4 P at 2.41 Å and 2 Pd at 2.92 Å [PdP₄, flat, with angles of 54, 126 and 180°]", "P": "1 P at 2.17 Å, 2 Pd at 2.41 Å and 6 K at 3.23 to 3.60 Å"}, "shortest_distances_of_other_pairs_Å": {"K–K": 3.63}, "lowest_mixture_of_other_formulas": [{"formula": "KPdP", "space_group": "P2_1/c", "share_of_atoms": 0.6, "formation_energy_eV_per_atom": -0.558, "structure_is_from": "Alexandria"}, {"formula": "KP", "space_group": "P2_12_12_1", "share_of_atoms": 0.4, "formation_energy_eV_per_atom": -0.561, "structure_is_from": "the Materials Project"}], "energy_above_that_mixture_meV_per_atom": -64}, "measured": ["Measured: density 3.142 g/cm³ (K2PdAs2 type, X-ray).", "Measured: volume 26.05 Å³/atom (diffraction)."], "structure": {"cell": {"a": 6.281, "b": 14.015, "c": 5.838}, "sites": [["K", "4c", 0, 0.2098, 0.25], ["K", "4c", 0, 0.5797, 0.25], ["Pd", "4a", 0, 0, 0], ["P", "8g", 0.1726, 0.8876, 0.25]], "relaxed_in": "r²SCAN+rVV10", "before_relaxation": {"source": "a calculated one from the Materials Project", "space_group": "Cmcm", "cell": {"a": 6.341, "b": 14.156, "c": 5.891}, "sites": [["K", "4c", 0, 0.2109, 0.25], ["K", "4c", 0, 0.5766, 0.25], ["Pd", "4a", 0, 0, 0], ["P", "8g", 0.1703, 0.889, 0.25]]}}, "notes_on_the_results": {"notes": ["Through its 4 P, Pd shares edges with 2 Pd. That count leaves out K.", "The relaxed crystal is itself among the listed phases, one from the Materials Project, and the Materials Project or the COD lists a sample in its space group.", "No moments survive from a start with parallel spins.", "The band gap is indirect, from a point near k = (0.27, 1, 0) to a point near k = (0.55, 0, 0.35). The least direct gap lies at the zone-boundary point k = (0.5, 0.5, 0). Here k is in the reciprocal axes of the conventional cell.", "At its size, the gap in r²SCAN+rVV10 is typically 20 to 40% too narrow, by our tests, and can be under half the real one."]}, "run_times": {"relaxation_and_ground_state": ["r²SCAN+rVV10 single point, 2 runs (10 atoms): 9 s (36 k-points, spin-polarised) and 10 s (160 k-points) on 4 vCPUs (AMD EPYC).", "r²SCAN+rVV10 relaxation (10 atoms, 36 k-points, 5 steps): 13 s on 4 vCPUs (AMD EPYC).", "r²SCAN+rVV10 single point with band energies (10 atoms, 36 k-points, bands at 65 k-points): 9 s on 16 vCPUs (AMD EPYC).", "r²SCAN+rVV10 single point with band energies, 2 runs (10 atoms, 36 k-points): 8 s (bands at 15 k-points) and 10 s (bands at 29 k-points) on 4 vCPUs (AMD EPYC).", "Together these used 5.7 vCPU-minutes."]}}